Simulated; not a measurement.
{"formula": "V2AlSb3", "space_group": "P-4m2", "property": "magnetic ordering temperature, exchange couplings and magnons", "method": {"name": "r²SCAN linear response, with a classical Monte Carlo", "program": "The DFT code and UppASD 6.0.2"}, "notes": ["The spins are turned slightly, with all the electrons free to relax, and the energy is mapped on E = −Σ J e·e over pairs of unit vectors, so a positive J favours parallel spins.", "The Curie–Weiss temperature is much rougher than an ordering temperature, and can have the wrong sign where couplings compete.", "A coupling's neighbours are the number of such pairs that an atom of its first site has, on average.", "The values leave out spin–orbit coupling."], "caution": "Some of these results are doubtful; see the notes after them.", "structure": {"cell": {"a": 3.76, "c": 7.957}, "sites": [["V", "2g", 0, 0.5, 0.2541], ["Al", "1a", 0, 0, 0], ["Sb", "1b", 0.5, 0.5, 0], ["Sb", "2g", 0, 0.5, 0.6163]], "relaxed_in": "r²SCAN", "starting_structure": "a calculated one from the Alexandria database"}, "values": {"neel_temperature_K": 93, "mean_field_temperature_K": 121, "curie_weiss_temperature_K": -238, "model_keeps_the_order": true, "magnon_bandwidth_meV": 143, "fastest_magnon_speed_km_per_s": 71, "mean_spins_by_hirshfeld_partitioning_μB": {"V": 0.51}, "chief_couplings": [{"pair": "V–V", "distance_Å": 3.76, "neighbours": 2, "spins": "parallel", "J_meV": 2.39}, {"pair": "V–V", "distance_Å": 3.76, "neighbours": 2, "spins": "parallel", "J_meV": -2.06}, {"pair": "V–V", "distance_Å": 4.73, "neighbours": 4, "spins": "opposed", "J_meV": -1.65}, {"pair": "V–V", "distance_Å": 4.84, "neighbours": 4, "spins": "opposed", "J_meV": -5.38}, {"pair": "V–V", "distance_Å": 5.32, "neighbours": 4, "spins": "parallel", "J_meV": -1.28}, {"pair": "V–V", "distance_Å": 7.12, "neighbours": 8, "spins": "opposed", "J_meV": -0.63}, {"pair": "V–V", "distance_Å": 7.19, "neighbours": 8, "spins": "opposed", "J_meV": -0.55}, {"pair": "V–V", "distance_Å": 7.96, "neighbours": 2, "spins": "parallel", "J_meV": -0.78}]}, "ground_state": {"method": "r²SCAN", "program": "dft", "energy_above_hull_meV_per_atom": 169, "magnetic_order": "antiferromagnetic", "kind_of_order_is_decided_in_this_method": false}, "notes_on_the_results": {"notes": ["The state that began with all its spins parallel has lost its moments, and lies 2.7 meV per spin above this order in r²SCAN, which is far less than parallel spins do in the model. So its spins don't follow the model, and none of these values can be relied on.", "In this calculation it is a metal. The spins of V are given the atoms' own moments, by Hirshfeld's partitioning, since the DFT code's figure for the moment that turns with each is much smaller, or of the other sign. The magnons depend on that choice, and are rough.", "All of one atom's couplings add up to: V +31.2 meV. In such a sum each counts as positive where it favours this order. The model fades them out between 12 and 24 Å, and each sum is of the faded ones, though the chief couplings are given whole. In the model, parallel spins lie 46 meV per spin above this order, with the structure held.", "In the model this order is stable against every small turn, so no spiral, canting or other order lies lower.", "Moments this small change their size as they turn, which the model leaves out, so the temperatures may be wrong by a factor of two or more. Couplings that oppose this order cancel 45% of those that favour it. The Monte Carlo's figure is sensitive to errors in that share.", "The magnons are from linear spin-wave theory without anisotropy. The long waves' speed in the slowest direction couldn't be settled. The higher magnons would be broadened by the electrons' spin flips. The model holds these small moments at a fixed size, so its magnons may be far off.", "The response is on a k-mesh of 1,183 points, with a smearing of 0.1 eV.", "A metal's distant couplings converge slowly. In our test on 142 metals of up to 16 atoms, by the force theorem, a k-mesh 1.5 times as fine, with the couplings faded out by 36 Å, changed the mean-field temperature by a median 1%. It changed those stiffnesses and magnon speeds that we would give as values by a median 3%, and one in ten by over 14%, and it reversed the order's stability against small turns in 9 of the metals.", "The remaining notes are on the crystal's structure and ground state.", "The magnetic order is undecided, since the lowest states are too close to rank with confidence. Only some starts reach its moments, and DFT often gives such a metal moments that the real one lacks, so this one's may not be real."]}, "run_times": {"this_property": ["r²SCAN single point (6 atoms, 128 k-points, spin-polarised, light settings): 18 s on 4 vCPUs (Intel Xeon).", "r²SCAN single point with exchange couplings (6 atoms, 1,183 k-points, spin-polarised): 8.8 min on 8 vCPUs (Intel Xeon).", "UppASD, classical Heisenberg Monte Carlo temperature scan with the model's ground state and spin waves (2 spins and 1,014 couplings per cell, supercells of some thousands of spins): 6.8 min on 2 vCPUs (AMD EPYC).", "Together these used 85 vCPU-minutes."]}}